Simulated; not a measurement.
{"formula": "SbAs", "space_group": "R3m", "property": "relaxed structure and ground state", "method": {"name": "optB86b-vdW", "program": "VASP 6.6.1", "in_general": "The crystal is relaxed with density functional theory in VASP, a plane-wave PAW code, using optB86b-vdW, a nonlocal van der Waals functional, with spin. DFT starts from a learned potential's guess (PET-MAD or PET-OMat) where that lies near the starting structure, and from the starting structure too where the guess goes far. A few collinear magnetic orders are tried wherever a moment survives, and the relaxation keeps the starting symmetry unless such an order lowers it. All this is at 0 K, for perfectly ordered crystals, without zero-point energy, spin–orbit coupling or a Hubbard U. VASP gives the energies, forces and stresses, and our own optimiser moves the atoms and the cell, with the stress corrected for the finite cutoff.", "caveats": ["SbAs is usually described with Sb and As sharing the one site of arsenic's structure. This is an ordered model of it, in R3m."]}, "values": {"volume_Å3_per_atom": 26.06, "density_g_per_cm3": 6.27, "formation_energy_eV_per_atom": -0.011, "band_gap_eV": 0.0, "magnetic_order": "none"}, "structure": {"cell": {"a": 4.082, "c": 10.835}, "sites": [["Sb", "3a", 0, 0, 0.232], ["As", "3a", 0, 0, 0.7685]], "relaxed_in": "optB86b-vdW", "starting_structure": "a guess, made by ordering Sb and As on the sites of arsenic's structure, in the cell of an entry of the Crystallography Open Database", "before_relaxation": {"space_group": "R3m", "cell": {"a": 4.025, "c": 10.837}, "sites": [["Sb", "3a", 0, 0, 0.232], ["As", "3a", 0, 0, 0.768]]}}, "notes_on_the_results": {"notes": ["Relaxed SbAs: space group R3m, 2 atoms in the primitive cell, 26.06 Å³ per atom, 6.27 g/cm³", "Neighbours: Sb has 6 As (3 at 2.75 and 3 at 3.22 Å). As has 6 Sb (3 at 2.75 and 3 at 3.22 Å).", "The strongest bonds, judged by their lengths, form layers, but the longer bonds between those, of which the shortest is Sb–As at 3.22 Å, add up to enough for the network to count as three-dimensional. They wouldn't if all were about 0.1 Å longer, so calling it three-dimensional says little about how firmly the layers hold.", "Formation energy: −0.011 eV per atom, from rhombohedral Sb (space group R-3m) and grey As (space group R-3m).", "Magnetism: no moments survive from a start with parallel spins.", "Band gap (optB86b-vdW): none, as the valence and conduction bands overlap, by at least 0.43 eV. The density of states at the Fermi level, averaged over about 0.1 eV, is 0.11 per eV per atom."]}, "run_times": {"this_calculation": ["The learned potential PET-MAD, first guess at the structure, which DFT may not use (2 atoms): 29 s on 4 vCPUs (AMD EPYC).", "VASP, optB86b-vdW single point (2 atoms, 108 k-points, spin-polarised, light settings): 13 s on 16 vCPUs (AMD EPYC).", "The learned potential PET-OMat, finite-difference Hessian to precondition DFT's relaxation, 3 runs (2 atoms): 7 to 9 s each on 4 vCPUs (Intel Xeon), summing to 24 s.", "VASP, optB86b-vdW relaxation, 3 runs (2 atoms): from 69 s (6×6×6 k-mesh, 5 steps) to 1.9 min (13×13×13 k-mesh, 3 steps) on 16 vCPUs (AMD EPYC), summing to 4.2 min.", "VASP, optB86b-vdW single point with band energies (2 atoms, 1,024 k-points, bands at 1,102 k-points): 2.0 min on 16 vCPUs (Intel Xeon).", "Together these used 1.8 vCPU-hours."]}}